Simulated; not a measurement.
{"formula": "BaFe2S4", "space_group": "I4/m", "property": "shifts of the vibrations at Γ with pressure", "method": {"name": "harmonic modes at Γ, from force constants by displacements in r²SCAN, in cells with 2% less and more volume, with the shape and atoms relaxed, in the same magnetic order", "program": "The DFT code, with our own scripts for the modes and their slopes", "known_error": "We haven't tested a magnet's slopes against measurement, but in 14 insulators without moments, half of 62 measured slopes, all under 10 cm⁻¹ per GPa, were met within 0.4."}, "notes": ["A Grüneisen parameter is −d ln ν/d ln V, and a slope is that times the frequency over the bulk modulus, both at zero pressure and 0 K.", "A line whose frequency is imaginary or zero is given no shift.", "In our tests, two codes' Grüneisen parameters differed by up to 0.15 for lines above 170 cm⁻¹, and mostly by up to 0.4 for those from 90 to 150, and none under 90 was compared. For a line near 90 cm⁻¹ that pressure softens fast, they were −5.9 and −4.4.", "Polar modes are taken at their transverse frequencies.", "A negative frequency is an imaginary one.", "The remaining notes are on the crystal's structure and ground state.", "A real form can lie above another if it is made at high pressure or temperature. DFT can also misrank two forms, as r²SCAN puts rutile above anatase, and hcp Co above bcc.", "r²SCAN can choose the wrong magnetic order, or give one to a crystal that really has none."], "caution": "Some of these results are doubtful; see the notes after them.", "values": {"highest_mode_slope_cm-1_per_GPa": 7.7, "highest_mode_gruneisen_parameter": 0.59, "least_gruneisen_parameter_of_modes_from_50_cm-1": 0.0, "modes": [{"frequency_cm-1": -27, "symmetry": "Au", "allowed_in": "infrared", "gruneisen_parameter": null, "slope_cm-1_per_GPa": null, "kinetic_energy_and_motion": "Ba 64%, S 20%, Fe 17%"}, {"frequency_cm-1": 76, "symmetry": "Eu", "allowed_in": "infrared", "gruneisen_parameter": 2.2, "slope_cm-1_per_GPa": 5.5, "kinetic_energy_and_motion": "Ba 62%, Fe 20%, S 18%"}, {"frequency_cm-1": 124, "symmetry": "Ag", "allowed_in": "Raman", "gruneisen_parameter": 1.7, "slope_cm-1_per_GPa": 6.7, "kinetic_energy_and_motion": "S 100%"}, {"frequency_cm-1": 130, "symmetry": "Eg", "allowed_in": "Raman", "gruneisen_parameter": 0.0, "slope_cm-1_per_GPa": 0.1, "kinetic_energy_and_motion": "Fe 64%, S 36%"}, {"frequency_cm-1": 179, "symmetry": "Eu", "allowed_in": "infrared", "gruneisen_parameter": 0.84, "slope_cm-1_per_GPa": 4.9, "kinetic_energy_and_motion": "S 90%"}, {"frequency_cm-1": 184, "symmetry": "Bg", "allowed_in": "Raman", "gruneisen_parameter": 0.66, "slope_cm-1_per_GPa": 4.0, "kinetic_energy_and_motion": "S 100%"}, {"frequency_cm-1": 245, "symmetry": "Bg", "allowed_in": "Raman", "gruneisen_parameter": 0.71, "slope_cm-1_per_GPa": 5.7, "kinetic_energy_and_motion": "Fe 55%, S 45%"}, {"frequency_cm-1": 274, "symmetry": "Bu", "allowed_in": "neither Raman nor infrared", "gruneisen_parameter": 0.25, "slope_cm-1_per_GPa": 2.2, "kinetic_energy_and_motion": "S 100%"}, {"frequency_cm-1": 310, "symmetry": "Eg", "allowed_in": "Raman", "gruneisen_parameter": 0.65, "slope_cm-1_per_GPa": 6.6, "kinetic_energy_and_motion": "S 64%, Fe 36%; stretches Fe–S"}, {"frequency_cm-1": 315, "symmetry": "Au", "allowed_in": "infrared", "gruneisen_parameter": 0.45, "slope_cm-1_per_GPa": 4.6, "kinetic_energy_and_motion": "Fe 54%, S 46%; stretches Fe–S"}, {"frequency_cm-1": 366, "symmetry": "Ag", "allowed_in": "Raman", "gruneisen_parameter": 0.33, "slope_cm-1_per_GPa": 4.0, "kinetic_energy_and_motion": "S 100%; stretches Fe–S"}, {"frequency_cm-1": 381, "symmetry": "Eu", "allowed_in": "infrared", "gruneisen_parameter": 0.51, "slope_cm-1_per_GPa": 6.4, "kinetic_energy_and_motion": "S 58%, Fe 42%; stretches Fe–S"}, {"frequency_cm-1": 400, "symmetry": "Bg", "allowed_in": "Raman", "gruneisen_parameter": 0.59, "slope_cm-1_per_GPa": 7.7, "kinetic_energy_and_motion": "S 55%, Fe 45%; stretches Fe–S"}], "bulk_modulus_GPa": 31, "percent_change_of_axes_for_1_percent_of_volume": {"a": 0.35, "c": 0.3}}, "structure": {"cell": {"a": 7.752, "c": 5.351}, "sites": [["Ba", "2a", 0, 0, 0], ["Fe", "4d", 0, 0.5, 0.25], ["S", "8h", 0.1945, 0.3801, 0]], "relaxed_in": "r²SCAN", "starting_structure": "a calculated one from the Materials Project"}, "ground_state": {"method": "r²SCAN", "program": "dft", "energy_above_hull_meV_per_atom": 9, "magnetic_order": "antiferromagnetic"}, "notes_on_the_results": {"notes": ["The lowest frequency is too near zero to tell whether the crystal would distort, since for such a vibration a real one under 34 cm⁻¹ can't be told from an imaginary one.", "Its harmonic spectrum, by frozen waves, has a mode of 27i cm⁻¹ at Γ, so the crystal may distort at 0 K, and all of this is for the undistorted structure.", "The remaining notes are on the crystal's structure and ground state.", "The crystal lies 9 meV per atom above another structure of this formula, one from the Materials Project in space group I422.", "Without a U, the gap in r²SCAN of a compound with moments on an open d shell can be several times too narrow."]}, "run_times": {"this_property": ["r²SCAN relaxation in a fixed cell, 5 runs (7 atoms, 256 k-points, spin-polarised): from 9 s (1 step) to 15 s (3 steps) on 16 vCPUs (AMD EPYC), summing to 64 s.", "r²SCAN finite-difference Γ-point phonons with their ground state, 3 runs (7 atoms, 96 k-points, spin-polarised): 35 to 86 s each on 16 vCPUs, summing to 2.6 min.", "Together these used 59 vCPU-minutes."]}}